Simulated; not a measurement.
{"material": "amorphous Ge₄₀Te₆₀", "family": "selector and phase-change alloys", "design": {"base": "Ge", "second": "Te", "second_percent": 60, "third": null, "third_percent": 0, "fourth": null, "fourth_percent": 0}, "nominal_atomic_percent": {"Ge": 40.0, "Te": 60.0}, "method": "One cell of this glass, which learned potentials quenched from the melt and DFT then relaxed. One cell's values scatter about the glass's. The melts were cooled under a load, which was chosen to bring six trial glasses near their measured densities. So fast a quench leaves more disorder than a real glass has, and the composition may really crystallise or unmix. VASP then calculated the cells in r²SCAN+rVV10 at one k-point, without spin. A learned potential proposes how the ions follow a strain or a field, and directions in which it slides are pinned. That can leave one cell's modulus a fifth too high. The moduli are Voigt's averages, an upper bound. Neighbours are counted within 0.4 Å of the sum of their covalent radii but not across four-membered rings, and their means are over the atoms. The mean bond length averages each kind of bond's median. The formation energy is from the elements' crystals and molecules, with no correction. The electrons' responses are plain r²SCAN's. The spectrum is of independent electrons on a finer mesh, with the empty bands raised by HSE06's shift. Tauc's line is fitted where α is 100,000 to 400,000 per cm. The index is at 1550 nm, from that spectrum alone. The index leaves out the defects' absorption, below the Tauc gap or under 0.25 eV in r²SCAN. A nearly gapless cell's index can be a fifth from the others'.", "check_against_measurements": {"summary": "Against measurements on chalcogenide films and glasses, this method's mean error, and its root-mean-square error in a change, were: density 3% low and 4% (32 cases, and 1 with no value); Young's modulus 14% low and 20% (32 cases); index 7% high and 11% (18 cases); dielectric constant κ 4% high and 24% (8 cases, and 2 with no value); Tauc gap 22% low and 29% (27 cases). Over amorphous materials of all sorts, they were 1% high and 2% for 50 bond lengths, and 1% high and 13% for 53 coordination numbers. Between like materials the Tauc gap did no better than predicting no change. There were too few cases to judge dielectric constant κ. No formation energy or thermal conductivity was compared.", "properties": {"density": {"bar": "met", "least_change_taken_as_resolved": "10%"}, "Young's modulus": {"bar": "missed, with an error in a change of 20%, against a bar of 13% and 44% for predicting no change", "least_change_taken_as_resolved": "22%"}, "refractive index": {"bar": "missed, with an error in a change of 11%, against a bar of 3.5% and 22% for predicting no change", "least_change_taken_as_resolved": "13%"}, "mean bond length": {"bar": "missed, with an error in a change of 2.7% among films, against a bar of 2% and 22% for predicting no change", "least_change_taken_as_resolved": "4%"}, "mean coordination number": {"bar": "missed, with an error in a change of 13% (15% among films), against a bar of 10% and 69% for predicting no change", "least_change_taken_as_resolved": "17%"}}, "failed": {"Tauc gap, between like materials": "an error in a change of 29%, against a bar of 9% and 24% for predicting no change"}}, "atoms_in_the_cell": {"Ge": 40, "Te": 60}, "density_g_per_cm3": 5.515, "youngs_modulus_gpa": 25.718, "mean_coordination": 2.8, "mean_bond_length_angstrom": 2.712, "formation_energy_ev_per_atom": 0.064, "refractive_index": 4.846, "bulk_modulus_gpa": 20.578, "shear_modulus_gpa": 9.955, "hse06_gap_between_levels_at_gamma_ev": 0.317, "failures": ["It gave no response to a field. Its gap in r²SCAN is under 0.25 eV, which is too narrow for a finite field."], "structure_from_the_learned_potential": {"cubic_cell_side_angstrom": 14.674, "positions_angstrom": {"Ge": [[1.217, 5.238, 3.162], [13.391, 5.91, 8.206], [10.924, 11.384, 13.787], [10.635, 0.144, 4.839], [12.145, 5.65, 4.484], [0.8, 12.431, 8.805], [6.03, 12.269, 11.607], [10.777, 6.722, 13.255], [9.983, 7.653, 6.866], [9.051, 11.095, 10.234], [8.932, 5.49, 9.802], [8.112, 8.074, 0.881], [7.301, 12.946, 4.375], [6.237, 0.437, 1.638], [7.969, 3.196, 5.264], [12.837, 9.465, 5.613], [4.892, 13.21, 4.714], [4.691, 8.267, 9.935], [1.191, 8.983, 13.107], [13.005, 6.011, 12.112], [8.885, 1.075, 11.074], [7.43, 8.308, 11.633], [4.671, 2.688, 13.352], [12.598, 12.366, 2.635], [12.068, 2.508, 2.921], [7.111, 8.972, 4.829], [3.367, 12.496, 8.838], [1.661, 6.285, 9.968], [2.607, 12.73, 12.749], [14.238, 13.38, 5.766], [0.704, 3.442, 14.116], [3.008, 5.667, 12.031], [14.16, 14.669, 13.797], [6.325, 4.17, 2.268], [11.74, 14.139, 11.086], [5.311, 4.851, 7.696], [3.638, 7.755, 1.185], [14.552, 2.037, 3.196], [2.746, 1.389, 6.25], [12.051, 8.793, 1.823]], "Te": [[7.427, 3.187, 7.94], [8.177, 0.37, 5.726], [13.532, 5.923, 2.175], [11.279, 9.572, 7.938], [10.068, 3.975, 11.799], [0.501, 0.34, 7.6], [5.835, 9.241, 1.67], [10.657, 7.945, 4.31], [10.331, 10.92, 1.951], [13.994, 7.662, 10.219], [3.028, 7.035, 3.757], [7.477, 6.458, 13.579], [3.772, 8.264, 12.467], [10.045, 7.858, 10.89], [2.077, 10.112, 0.773], [6.325, 2.937, 11.395], [14.269, 0.153, 11.218], [7.762, 13.5, 9.903], [11.701, 12.648, 5.829], [2.241, 2.569, 12.186], [3.549, 11.213, 3.897], [0.811, 11.186, 11.68], [3.46, 2.815, 8.494], [8.061, 2.326, 1.686], [5.553, 5.51, 10.427], [13.412, 12.334, 14.645], [8.379, 11.202, 5.874], [14.194, 9.948, 2.97], [4.554, 4.756, 0.353], [1.902, 14.382, 0.007], [7.978, 6.167, 2.842], [13.055, 2.269, 14.442], [3.669, 14.215, 10.829], [1.957, 3.001, 1.735], [14.234, 7.159, 6.022], [4.052, 0.345, 3.088], [12.448, 9.016, 13.822], [4.693, 14.156, 7.165], [5.507, 0.241, 13.828], [0.773, 4.13, 8.695], [5.384, 3.64, 4.632], [12.675, 3.74, 10.816], [2.698, 7.838, 8.183], [5.398, 10.784, 9.325], [10.903, 0.2, 2.245], [11.687, 11.568, 10.815], [0.602, 11.072, 6.441], [11.836, 2.251, 5.611], [10.801, 0.819, 9.125], [8.076, 10.69, 12.815], [0.526, 14.128, 3.447], [7.422, 7.573, 7.227], [7.539, 12.878, 1.803], [10.815, 5.312, 7.781], [10.395, 4.675, 2.173], [4.574, 9.443, 5.712], [4.407, 11.399, 14.106], [10.284, 14.664, 13.174], [0.659, 3.613, 5.185], [0.58, 6.032, 13.68]]}}, "structure_relaxed_by_dft": {"cubic_cell_side_angstrom": 14.705, "positions_angstrom": {"Ge": [[1.285, 5.291, 3.155], [13.379, 6.218, 8.232], [10.967, 11.529, 13.727], [10.558, 0.144, 4.778], [12.257, 5.685, 4.496], [1.156, 12.679, 8.938], [6.218, 12.212, 11.611], [10.723, 6.656, 13.422], [9.924, 7.655, 6.945], [9.233, 11.024, 10.164], [8.679, 5.479, 9.722], [8.245, 8.142, 1.323], [7.219, 12.78, 4.198], [6.32, 0.53, 1.603], [7.894, 2.958, 5.383], [12.736, 9.529, 5.585], [4.826, 13.208, 4.616], [4.826, 8.141, 9.785], [1.323, 8.958, 12.947], [12.937, 5.997, 12.168], [8.888, 1.122, 10.95], [7.385, 8.229, 11.901], [4.657, 2.727, 13.414], [12.607, 12.414, 2.626], [12.102, 2.507, 2.946], [6.688, 8.769, 4.717], [3.732, 12.446, 8.718], [1.615, 6.262, 9.943], [2.716, 12.78, 12.599], [14.288, 13.454, 5.9], [0.747, 3.38, 14.108], [3.004, 5.629, 11.991], [14.256, 14.618, 13.763], [6.296, 4.297, 2.53], [11.784, 14.202, 11.042], [5.395, 4.745, 7.772], [3.859, 7.871, 1.349], [14.613, 2.047, 3.063], [2.799, 1.562, 6.204], [11.948, 8.864, 1.786]], "Te": [[7.487, 3.027, 8.081], [8.117, 0.075, 5.758], [13.644, 6.169, 2.209], [11.129, 9.704, 7.934], [9.855, 3.88, 11.814], [0.569, 0.495, 7.611], [5.952, 9.481, 2.055], [10.644, 7.893, 4.345], [10.308, 11.02, 1.833], [14.052, 7.741, 10.372], [3.076, 7.09, 3.861], [7.488, 6.536, 14.038], [3.85, 8.215, 12.335], [9.929, 7.698, 11.029], [2.205, 10.133, 0.625], [6.372, 2.874, 11.519], [14.322, 0.191, 11.177], [7.871, 13.423, 9.833], [11.748, 12.788, 5.85], [2.301, 2.499, 12.174], [3.103, 11.375, 4.107], [0.964, 11.205, 11.467], [3.371, 2.891, 8.506], [8.084, 2.52, 1.789], [5.731, 5.504, 10.557], [13.495, 12.294, 14.647], [8.352, 10.858, 5.44], [14.109, 9.959, 2.994], [4.545, 4.831, 0.477], [1.978, 14.308, 14.618], [7.989, 6.198, 3.319], [13.124, 2.182, 14.451], [3.802, 14.245, 10.706], [2.088, 3.091, 1.699], [14.264, 7.319, 6.014], [4.072, 0.299, 2.92], [12.3, 9.02, 13.768], [4.798, 14.29, 7.034], [5.631, 0.311, 13.811], [0.433, 4.286, 8.635], [5.262, 3.463, 4.809], [12.448, 3.774, 10.782], [2.748, 7.771, 8.133], [5.729, 10.686, 9.349], [10.906, 0.276, 2.163], [11.823, 11.614, 10.823], [0.28, 11.107, 6.886], [11.577, 2.381, 5.559], [10.876, 0.838, 9.055], [8.187, 10.694, 12.809], [0.544, 14.155, 3.533], [7.416, 7.359, 7.485], [7.661, 13.006, 1.651], [10.903, 5.35, 7.855], [10.625, 4.584, 2.114], [4.335, 9.624, 5.827], [4.454, 11.41, 14.005], [10.307, 0.074, 13.11], [0.588, 3.63, 5.121], [0.611, 5.984, 13.68]]}}, "run_times": ["melt and quench on a learned NEP in LAMMPS, and an anneal on PET-MAD-S 1.6, 6 runs (100 atoms): 1,169 to 1,546 s each on 4 vCPUs (AMD EPYC).", "r²SCAN+rVV10 relaxation in VASP, 6 runs (100 atoms): 440 to 2,478 s each on 16 vCPUs (AMD EPYC, Intel Xeon).", "r²SCAN response to a field in VASP, with no result, 3 runs: 59 to 77 s each on 16 vCPUs (Intel Xeon).", "r²SCAN+rVV10 elastic constants in VASP, 6 runs (100 atoms): 859 to 1,202 s each on 16 vCPUs (Intel Xeon).", "HSE06 levels in VASP, 4 runs (100 atoms): 180 to 220 s each on 16 vCPUs (AMD EPYC, Intel Xeon).", "r²SCAN optical spectrum in VASP, 4 runs (100 atoms): 360 to 454 s each on 16 vCPUs (Intel Xeon).", "r²SCAN response to a field in VASP (100 atoms): 2,493 s on 16 vCPUs (Intel Xeon).", "r²SCAN+rVV10 force constants in VASP (100 atoms): 424 s on 16 vCPUs (Intel Xeon)."]}